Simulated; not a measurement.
{"formula": "La3Ir4Si4", "space_group": "Immm", "property": "optical response and colour of a metal", "method": {"name": "r²SCAN", "program": "dft", "known_error": "In our tests on 21 metals, its reflectance near 633 nm missed the measured one by 4 percentage points in the median, but by 19 to 28 in copper, TiN and AuAl₂, and in an earlier test by 38 in VN."}, "notes": ["The spectrum is that of independent particles, without local fields or spin–orbit coupling. The free electrons' damping isn't calculated, but taken as 0.1 eV. The transitions between bands are smeared by 0.1 eV, and their lifetimes, which would smooth peaks and dips, are left out.", "A reflectance is a flat surface's at normal incidence, and the colour is that of its mirror reflection in daylight. They and ε are means over polarisations. The film is free-standing and has that mean ε, and the sunlight is AM1.5G. The sphere is far smaller than the wavelength, and a value for a range is a mean over photon energy. The dip is the lowest clear local minimum from 390 to 750 nm, and its place is only rough.", "r²SCAN misplaces the f levels of La, so the transitions from or to them are unreliable.", "The lowest plasmon is taken as the first energy at which ε₁ rises through zero with an ε₂ under 2, or under 5 if that zero is sharp. The strongest peak of energy loss can lie far higher. Over 8 eV ε₁ often grazes zero, so the plasmon can be many eV wide, and another zero could have counted. Its energy hasn't been tested against measurement."], "structure": {"cell": {"a": 4.14, "b": 4.207, "c": 24.754}, "sites": [["La", "2a", 0, 0, 0], ["La", "4j", 0.5, 0, 0.1442], ["Ir", "4i", 0, 0, 0.2494], ["Ir", "4j", 0.5, 0, 0.3995], ["Si", "4i", 0, 0, 0.4512], ["Si", "4j", 0.5, 0, 0.3006]], "relaxed_in": "r²SCAN", "starting_structure": "a calculated one, made by putting other elements into a structure from the Materials Project or the Crystallography Open Database and relaxing it with the learned potential PET-OMat"}, "values": {"unscreened_plasma_energy_of_free_electrons_eV": 2.94, "least_unscreened_plasma_energy_over_polarisations_eV": 1.96, "polarisation_of_plasmon_and_onset": "along b", "lowest_plasmon_eV": 15.32, "interband_onset_eV": null, "reflectance_percent": {"450 nm": 44, "550 nm": 45, "633 nm": 48, "650 nm": 48}, "permittivity_at_633_nm": {"ε1": 3.5, "ε2": 15}, "dip_in_reflectance": {"wavelength_nm": 510, "reflectance_percent": 42}, "interband_ε2": {"0.5 eV": 45, "0.75 eV": 37, "1 eV": 44, "1.25 eV": 28, "1.5 eV": 19, "2 eV": 15, "3 eV": 15, "5 eV": 8.7}, "colour_CIELAB": {"L*": 73, "a*": 3, "b*": 2, "C*": 3}, "sunlight_absorbed_by_an_opaque_piece_percent": 47, "daylight_through_a_10_nm_film_percent": 31, "width_of_hyperbolic_range_eV": 0.0, "absorption_of_a_small_sphere_in_water_um2_per_um3": {"400 to 700 nm": 15, "700 to 1350 nm": 5.8}, "mean_interband_ε2_from_800_to_2500_nm": 34}, "ground_state": {"method": "r²SCAN", "program": "dft", "energy_above_hull_meV_per_atom": 31, "magnetic_order": "none"}, "notes_on_the_results": {"notes": ["The free electrons' plasma energy is 2.94 eV (3.2 along a, 3.5 along b and 2.0 along c). The plasmon is given for light polarised along b, where the crystal conducts best. That polarisation's ε₁ first rises through zero at 0.75 eV, but with an ε₂ of 22 that is too damped to count as a plasmon. The lowest zero that is sharp, or has little loss, is the plasmon at 15.32 eV.", "For light polarised along b, the ε₂ of the transitions between bands is already over 1 at 0.3 eV, the lowest energy that is looked at, so no onset is given. A clear window, in which it stays under 1 just above the plasmon, is looked for only where the plasmon lies under 5 eV.", "At 633 nm, by axis, ε is 2.6 + 20i along a, 9.7 + 14i along b and −2.0 + 12i along c. Depending on the polarisation, it reflects 52% along a, 43% along b and 49% along c, a contrast of 9 points.", "The absorption of a small sphere of it in water has no strong, clear peak between 0.5 and 5 eV, but rises to 45 μm² per μm³ by 5 eV. The sphere's plasmon needs ε₁ near −3.5 and a small ε₂.", "From 0.97 eV to 2.22 eV, ε₁ is negative for one polarisation and positive for another, and that is the widest of several such stretches. But to count as hyperbolic it has to be larger in size than ε₂ in both, and no such range is 0.05 eV wide. Within that stretch it comes nearest at 1.74 eV, where ε is 4.0 + 18i along a, 6.2 + 13i along b and −7.3 + 15i along c."]}, "run_times": {"this_property": ["r²SCAN single point with independent-particle optics (11 atoms, 288 k-points, 180 bands, k·p interpolation between the k-points): 3.5 min on 4 vCPUs (AMD EPYC)."]}}